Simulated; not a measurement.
{"formula": "Cu2ZnMnTe4", "space_group": "I-42m", "property": "electric field gradients and quadrupole couplings", "method": {"name": "r²SCAN+rVV10", "program": "dft", "known_error": "In our tests on 74 crystals, none a known magnet or with a U, 83 quadrupole couplings lay typically 10% from the measured ones, but small ones can be far off, and in four salts with nearly degenerate d orbitals Fe's Mössbauer splittings were mostly 1.6 to 3 times too large."}, "notes": ["Spin–orbit coupling is left out, which can move the gradients at and beside Te. In our tests it moved some heavy elements' by next to nothing, and Bi's in Bi₂Se₃ by over half.", "The gradients are those of the magnetic state, whose order, uneven filling of the orbitals or slight distortion can give a site a gradient or an asymmetry that the structure's symmetry forbids.", "The remaining notes are on the crystal's structure and ground state.", "r²SCAN+rVV10 can give a metal moments that are too large, or that the real one lacks, and can choose the wrong order."], "caution": "Some of these results are doubtful; see the notes after them.", "structure": {"cell": {"a": 5.974, "c": 11.982}, "sites": [["Cu", "4d", 0, 0.5, 0.25], ["Zn", "2a", 0, 0, 0], ["Mn", "2b", 0, 0, 0.5], ["Te", "8i", 0.2514, 0.2514, 0.3686]], "relaxed_in": "r²SCAN+rVV10", "starting_structure": "a calculated one from the Open Quantum Materials Database"}, "values": {"sites": null}, "ground_state": {"method": "r²SCAN+rVV10", "program": "dft", "energy_above_hull_meV_per_atom": 76, "magnetic_order": "ferromagnetic"}, "notes_on_the_results": {"notes": ["The gradients are for atoms at rest. Vzz is the tensor's principal value of largest size, in 10²¹ V/m², and η its asymmetry. C_Q is the size of eQVzz/h, for ⁶³Cu, which has spin 3/2 and Q = −220 mb (Stone, IAEA, INDC(NDS)-0833, 2021). None is given as a value, since a gradient at Cu didn't settle.", "The gradient at Cu didn't settle, since its Vzz of about +0.16 changes by 0.05 on a coarser mesh of k-points.", "Vzz at other sites: Zn −0.50, Mn −0.22, Te −3.47.", "At another element's site that isn't called unsure, a coarser mesh of k-points may change the gradient by up to a quarter, or by 0.04 × 10²¹ V/m² where it is small."]}, "run_times": {"this_property": ["r²SCAN+rVV10 single point with electric field gradients, 2 runs (8 atoms, spin-polarised): 57 s (864 k-points) and 1.8 min (2,025 k-points) on 16 vCPUs (AMD EPYC)."]}}